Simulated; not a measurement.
{"formula": "Ba3Al2GeSi", "space_group": "Imm2", "property": "relaxed structure and formation energy", "method": {"name": "r²SCAN", "program": "dft", "known_error": "On alloys and other crystals with few anions or none in our tests, it missed measured formation enthalpies by 0.05 eV per atom and volumes by 1.5% on average. Its competing phases and elements may have used any of our builds. Put on one zero, their energies agreed within 0.13 meV per atom in nine of ten, but about one magnetic run in fifty ended in another state."}, "notes": ["A learned potential took the relaxation's first steps, and DFT finished it. No distortion of lower symmetry was looked for, except any that an order of spins or orbitals brings, so the crystal may be unstable against one.", "The hull is built from a list of measured and predicted phases of these elements, in the same method. Most of those were relaxed by a learned potential and then loosely by DFT, which in a few left the potential's cell as it was.", "The states at the Fermi level are averaged over about 0.1 eV.", "A label such as Ba1 counts that element's sites, in the structure's order.", "The formation energy is relative to bcc Ba, fcc Al, diamond Ge and diamond Si.", "Our list of phases has no other structure of this formula, so none was compared."], "values": {"formation_energy_eV_per_atom": -0.523, "energy_above_hull_meV_per_atom": 0, "cohesive_energy_eV_per_atom": 3.64, "band_gap_eV": 0.0, "states_at_fermi_level_per_eV_per_atom": 0.38, "unenhanced_sommerfeld_coefficient_mJ_per_K2_per_mol_of_atoms": 0.9, "density_g_per_cm3": 4.22, "volume_Å3_per_atom": 31.88, "magnetic_order": "none", "dimensions_of_bonding": 3, "is_polar": true, "nearest_neighbours_Å": {"Al–Si": 2.55, "Al–Ge": 2.58, "Ba–Al": 3.5, "Ba–Ge": 3.51}, "neighbours": {"Ba1": "2 Al at 3.50 Å, 4 Si at 3.52 Å, 1 Ge at 3.62 Å and 8 Ba (2 at 4.26, 4 at 4.27 and 2 at 4.33 Å)", "Ba2": "4 Ge at 3.51 Å, 2 Al at 3.52 Å, 1 Si at 3.64 Å and 8 Ba (4 at 4.27, 2 at 4.29 and 2 at 4.33 Å)", "Ba3": "8 Al at 3.61 Å, 2 Si at 3.70 Å, 2 Ge at 3.74 Å and 6 Ba (2 at 4.26, 2 at 4.29 and 2 at 4.33 Å)", "Al1": "2 Si at 2.55 Å, 1 Al at 2.60 Å and 6 Ba (2 at 3.50 and 4 at 3.61 Å)", "Al2": "2 Ge at 2.58 Å, 1 Al at 2.60 Å and 6 Ba (2 at 3.52 and 4 at 3.61 Å)", "Ge": "2 Al at 2.58 Å (114° apart) and 7 Ba (4 at 3.51, 1 at 3.62 and 2 at 3.74 Å)", "Si": "2 Al at 2.55 Å (116° apart) and 7 Ba (4 at 3.52, 1 at 3.64 and 2 at 3.70 Å)"}, "lowest_mixture_of_other_formulas": [{"formula": "Ba3Al2Ge2", "space_group": "Immm", "share_of_atoms": 0.5, "formation_energy_eV_per_atom": -0.586, "structure_is_from": "the Materials Project"}, {"formula": "Ba3Al2Si2", "space_group": "Immm", "share_of_atoms": 0.5, "formation_energy_eV_per_atom": -0.46, "structure_is_from": "the Materials Project"}], "energy_above_that_mixture_meV_per_atom": 0}, "structure": {"cell": {"a": 4.328, "b": 5.158, "c": 19.996}, "sites": [["Ba", "2a", 0, 0, 0], ["Ba", "2a", 0, 0, 0.3685], ["Ba", "2b", 0, 0.5, 0.6834], ["Al", "2b", 0, 0.5, 0.1185], ["Al", "2b", 0, 0.5, 0.2484], ["Ge", "2a", 0, 0, 0.8188], ["Si", "2a", 0, 0, 0.5507]], "relaxed_in": "r²SCAN", "before_relaxation": {"source": "a calculated one from the Open Quantum Materials Database", "space_group": "Imm2", "cell": {"a": 4.343, "b": 5.135, "c": 20.133}, "sites": [["Ba", "2a", 0, 0, 0], ["Ba", "2a", 0, 0, 0.3691], ["Ba", "2b", 0, 0.5, 0.6838], ["Al", "2b", 0, 0.5, 0.1186], ["Al", "2b", 0, 0.5, 0.2483], ["Ge", "2a", 0, 0, 0.8192], ["Si", "2a", 0, 0, 0.5509]]}}, "notes_on_the_results": {"notes": ["No moments survive from a start with parallel spins."]}, "run_times": {"relaxation_and_ground_state": ["The learned potential PET-MAD, first guess at the structure, which DFT may not use (7 atoms): 13 s on 4 vCPUs (AMD EPYC).", "r²SCAN single point, 4 runs (7 atoms): from 13 s (160 k-points, light settings) to 31 s (48 k-points, spin-polarised) on 4 vCPUs (AMD EPYC), summing to 94 s.", "r²SCAN relaxation (7 atoms, 240 k-points, 5 steps): 11 s on 16 vCPUs (AMD EPYC).", "r²SCAN single point with band energies (7 atoms, 200 k-points, bands at 220 k-points): 14 s on 16 vCPUs (AMD EPYC).", "Together these used 14 vCPU-minutes."]}}